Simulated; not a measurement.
{"formula": "Ca3PdAg", "space_group": "P2_1/c", "property": "plasma frequency and Fermi velocity", "method": {"name": "r²SCAN", "program": "The DFT code and BoltzTraP2 26.3.1", "known_error": "In our tests on 28 metals, its plasma frequencies missed the measured ones by 13% in the median and were mostly too high, most of all in the magnets Fe and FeSn, at 1.7 and 2.6 times the measured."}, "notes": ["BoltzTraP2 interpolated the bands from 2106 irreducible k-points. The sums over the Fermi surface are at 300 K, without spin–orbit coupling. The plasma frequency is Drude's, unscreened. All electrons are taken to have one mean free path λ, which isn't calculated. Correlations that make electrons heavier are left out."], "structure": {"cell": {"a": 9.172, "b": 7.628, "c": 8.377, "beta": 106.24}, "sites": [["Ca", "4e", 0.0463, 0.0083, 0.2139], ["Ca", "4e", 0.2723, 0.6553, 0.1028], ["Ca", "4e", 0.3459, 0.1829, 0.976], ["Pd", "4e", 0.0658, 0.172, 0.5305], ["Ag", "4e", 0.4217, 0.5378, 0.8219]], "relaxed_in": "r²SCAN", "starting_structure": "a calculated one from the Alexandria database"}, "values": {"plasma_frequency_eV": 2.76, "rms_fermi_velocity_1e5_m_per_s": 3.87, "resistivity_times_mean_free_path_1e-16_ohm_m2": 26.6, "lowest_plasma_frequency_eV": 2.45, "highest_plasma_frequency_eV": 2.92, "resistivity_times_mean_free_path_along_best_axis_1e-16_ohm_m2": 23.8, "resistivity_times_mean_free_path_along_worst_axis_1e-16_ohm_m2": 32.8}, "ground_state": {"method": "r²SCAN", "program": "dft", "energy_above_hull_meV_per_atom": 36, "magnetic_order": "none"}, "notes_on_the_results": {"notes": ["The plasma frequency is 2.92 eV along b, 2.89 at 6° from c and 2.45 at 6° from the normal to the bc plane, with a root mean square of 2.76. On their own k-mesh, these sums have 0.55 states per eV and atom at the Fermi level.", "The resistivity times λ is 23.8 × 10⁻¹⁶ Ω m² along b, 24.8 at 7° from the normal to the ab plane and 32.8 at 7° from a, with a harmonic mean of 26.6."]}, "run_times": {"this_property": ["r²SCAN single point with band energies, 11 runs (20 atoms, 90 k-points): from 29 s (bands at 48 k-points) to 1.7 min (bands at 785 k-points) on 16 vCPUs, summing to 10 min.", "BoltzTraP2, band interpolation and Boltzmann transport, 5 runs (20 atoms, 9 bands): from 3 s (292 irreducible k-points) to 26 s (2,106 irreducible k-points) on 4 vCPUs (Intel Xeon), summing to 44 s.", "Together these used 2.8 vCPU-hours."]}}